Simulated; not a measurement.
{"formula": "Sr3YFe2O8", "space_group": "Cm", "property": "Bader charges", "method": {"name": "r²SCAN+U (U = 2.5 eV on Fe), with Bader's analysis of the density", "program": "our DFT code", "known_error": "In our tests on over 100 crystals, our DFT code's and VASP's mean charges of an element differed by 0.01 e in the median, and by about 0.3 e at most, in perchlorates, where our DFT code's match a calculation with all the electrons."}, "notes": ["Sites are numbered by element in the order of the structure's list, and are given only where an element's atoms differ by 0.05 e or more.", "A Bader charge is not an oxidation state: in a salt it's usually smaller, and in an alloy it also counts how the atoms share the space.", "Our own script averages the atoms' charges, and gives any maximum of the density on a bond between two like atoms of a non-metal or metalloid to those atoms.", "The remaining notes are on the crystal's structure and ground state.", "In our tests on oxides, the gap in r²SCAN with a U missed measured ones by 0.5 eV on average, and was about as often too wide as too narrow.", "r²SCAN+U can choose the wrong magnetic order, or give one to a crystal that really has none."], "caution": "The crystal's structure or ground state is in some doubt; see the notes after the results.", "values": {"mean_charges_e": {"Sr": 1.59, "Y": 2.19, "Fe": 1.91, "O": -1.35}, "charges_of_unlike_sites_e": {"O1": -1.38, "O2": -1.39, "O3": -1.46, "O4": -1.4, "O5": -1.3, "O6": -1.28}, "mean_basin_volumes_Å3": {"Sr": 16.0, "Y": 13.2, "Fe": 7.0, "O": 13.6}}, "structure": {"cell": {"a": 12.614, "b": 5.358, "c": 5.437, "beta": 90.02}, "sites": [["Sr", "2a", 0, 0, 0], ["Sr", "2a", 0.2068, 0, 0.5035], ["Sr", "2a", 0.5006, 0, 0.5071], ["Y", "2a", 0.7151, 0, 0.0297], ["Fe", "2a", 0.3454, 0, 0.0053], ["Fe", "2a", 0.8561, 0, 0.5044], ["O", "2a", 0.0109, 0, 0.5179], ["O", "2a", 0.189, 0, 0.0274], ["O", "2a", 0.5458, 0, 0.9748], ["O", "2a", 0.6949, 0, 0.4456], ["O", "4b", 0.3412, 0.2522, 0.7665], ["O", "4b", 0.3585, 0.2458, 0.2439]], "relaxed_in": "r²SCAN+U (U = 2.5 eV on Fe)", "starting_structure": "a guess, made by putting other elements into a known structure and scaling its cell"}, "ground_state": {"method": "r²SCAN+U", "program": "our DFT code", "energy_above_hull_meV_per_atom": 42, "magnetic_order": "ferromagnetic", "kind_of_order_is_decided_in_this_method": false}, "notes_on_the_results": {"notes": ["The remaining notes are on the crystal's structure and ground state.", "The crystal's relaxation began in space group Amm2 with 14 atoms in the primitive cell, and didn't keep that symmetry.", "The magnetic order is undecided, since an order that lay near or below parallel spins in rougher runs has no final run on this structure."]}, "run_times": {"this_property": ["Our DFT code, r²SCAN+U single point with Bader charges (28 atoms, 144 k-points, spin-polarised): 99 s on 16 vCPUs (AMD EPYC)."]}}